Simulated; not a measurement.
{"formula": "AcCdSbO", "space_group": "P4/nmm", "property": "orbital make-up of the electronic states", "method": {"name": "r²SCAN, with Löwdin's projections of the states", "program": "our DFT code", "known_error": "In our tests on 61 crystals, our DFT code and VASP agreed within 0.05 eV on a centre and 1 point on a share nine times in ten, but another choice of orbitals often changes a share by 10 to 60% of itself, and typically moves a centre by 0.1 eV, or by 0.3 for an early metal's d and 0.7 for a metal's p."}, "notes": ["Our DFT code projects the states on free atoms' orbitals, made orthogonal by Löwdin's method, and our own script averages over energy, so counts and shares are approximate.", "A shell's centre is the mean energy of the middle 80% of its filled states, over all its element's atoms, and its marks are the means around their 10% and 90% points. Its count includes its share of the bonds, so a formally empty shell has one too.", "What a shell has below the lowest energy that is counted, as in the 2s bands of N, O and F, is left out, so its count can be short.", "In our tests against measurement (in arXiv:1505.05245 and arXiv:2007.11150), r²SCAN put the d states of Zn and Cd 1.6 to 3.2 eV too high.", "Energies are from the valence-band top, and states are counted down to −12 eV, or −17 for Cd 4d and Sb 5s. A shell may have gaps between its marks, so its centre is a mean and needn't be a level. Weight in a distant band can pull a mark far out, and the centre too.", "The shares of the highest filled and the lowest empty state are means over any states that are degenerate with them. Those within 0.3 eV can differ, since a flatter band nearby can outweigh that state.", "The d shell of Ac is wide enough to take in part of the neighbours' states, so its weight in the filled states can be too high.", "The f shell of Ac is empty in the free atom, so its count is mixed in from other states, and its weight in the filled states depends much on the projection.", "r²SCAN puts the empty f levels of Ac too low, so their share of the lowest empty states can be too high.", "These states are calculated without spin–orbit coupling, which would split Sb 5p.", "The remaining notes are on the crystal's structure and ground state.", "With spin–orbit coupling a gap in r²SCAN is usually too narrow, so it needn't be nearer the real one than the gap without."], "caution": "Some of these results are doubtful; see the notes after them.", "structure": {"origin_choice": 2, "cell": {"a": 4.443, "c": 9.967}, "sites": [["Ac", "2c", 0.25, 0.25, 0.3816], ["Cd", "2a", 0.75, 0.25, 0], ["Sb", "2c", 0.25, 0.25, 0.8108], ["O", "2b", 0.75, 0.25, 0.5]], "relaxed_in": "r²SCAN", "starting_structure": "a calculated one from the Alexandria database"}, "values": {"filled_shells": {"Ac 6d": {"electrons_per_atom": 1.3, "centre_eV": -3.98, "lower_mark_eV": -7.2, "upper_mark_eV": -1.8}, "Ac 5f": {"electrons_per_atom": 0.4, "centre_eV": -3.41, "lower_mark_eV": -6.7, "upper_mark_eV": -1.3}, "Cd 4d": {"electrons_per_atom": 10.0, "centre_eV": -9.35, "lower_mark_eV": -10.1, "upper_mark_eV": -8.8}, "Sb 5s": {"electrons_per_atom": 1.7, "centre_eV": -9.3, "lower_mark_eV": -10.5, "upper_mark_eV": -5.7}, "Sb 5p": {"electrons_per_atom": 4.2, "centre_eV": -2.33, "lower_mark_eV": -5.0, "upper_mark_eV": -0.8}, "O 2p": {"electrons_per_atom": 4.7, "centre_eV": -3.83, "lower_mark_eV": -4.5, "upper_mark_eV": -3.0}}, "shares_within_0.3_eV_of_the_valence_band_top_percent": {"Sb 5p": 81, "Ac 6d": 6, "Ac 5f": 3, "O 2p": 3, "Cd 4d": 2, "the rest": 3}, "shares_within_0.3_eV_of_the_conduction_band_bottom_percent": {"Ac 6d": 12, "Ac 5f": 7, "Sb 5p": 3, "Cd 4d": 1, "O 2p": 1, "the rest": 76}, "shares_of_the_highest_filled_state_percent": {"Sb 5p": 83, "Ac 6d": 6, "O 2p": 5, "Cd 4d": 3, "Ac 5f": 2, "the rest": 2}, "shares_of_the_lowest_empty_state_percent": {"Ac 6d": 15, "Ac 5f": 8, "Cd 4d": 1, "the rest": 77}}, "ground_state": {"method": "r²SCAN", "program": "our DFT code", "energy_above_hull_meV_per_atom": 0, "magnetic_order": "none"}, "notes_on_the_results": {"notes": ["The rest of the states lies in shells that aren't named, such as most elements' outer s, or in no orbital, as between the atoms. At the conduction-band bottom it is so large that the named shells are a poor description. Most metals' empty p shells aren't projected on, so their neighbours' counts and shares take in part of that weight.", "The remaining notes are on the crystal's structure and ground state.", "Without spin–orbit coupling, a narrow gap in r²SCAN of a compound of Sb, Te, Hg or Tl can be too wide as well as too narrow."]}, "run_times": {"this_property": ["Our DFT code, r²SCAN single point with density of states (8 atoms, 147 k-points, 1,014-point k-mesh for the density of states): 23 s on 16 vCPUs (Intel Xeon)."]}}